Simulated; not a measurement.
{"formula": "Na2Sn2Ge2O7", "space_group": "P-3", "property": "relaxed structure and formation energy", "method": {"name": "r²SCAN", "program": "dft", "known_error": "On oxides and halides in our tests, it missed measured formation enthalpies by 0.07 eV per atom and volumes by 1% on average. Its competing phases and elements may have used any of our builds. Put on one zero, their energies agreed within 0.13 meV per atom in nine of ten, but about one magnetic run in fifty ended in another state."}, "notes": ["A learned potential took the relaxation's first steps, and DFT finished it. No distortion of lower symmetry was looked for, except any that an order of spins or orbitals brings, so the crystal may be unstable against one.", "The values with spin–orbit coupling rest on a further run, with no atom moved. All the others leave it out.", "The hull is built from a list of measured and predicted phases of these elements, in the same method. Most of those were relaxed by a learned potential and then loosely by DFT, which in a few left the potential's cell as it was.", "A label such as O1 counts that element's sites, in the structure's order.", "The formation energy is relative to bcc Na, grey Sn, diamond Ge and O₂ molecules.", "Our list of phases has no other structure of this formula, so none was compared.", "The gap in r²SCAN is typically 20 to 30% too narrow, by our tests."], "values": {"formation_energy_eV_per_atom": -1.772, "energy_above_hull_meV_per_atom": 0, "cohesive_energy_eV_per_atom": 4.57, "band_gap_eV": 2.31, "gap_is_direct": false, "least_direct_gap_eV": 3.21, "density_g_per_cm3": 4.62, "volume_Å3_per_atom": 14.95, "magnetic_order": "none", "formation_energy_with_spin_orbit_eV_per_atom": -1.769, "band_gap_with_spin_orbit_eV": 2.3, "least_direct_gap_with_spin_orbit_eV": 3.21, "dimensions_of_bonding": 3, "is_polar": false, "nearest_neighbours_Å": {"Ge–O": 1.75, "Sn–O": 2.1, "Na–O": 2.44}, "neighbours": {"Na": "6 O (3 at 2.44 and 3 at 2.53 Å) [NaO₆ octahedron, angles 69 to 106°]", "Sn": "3 O at 2.10 Å [SnO₃ trigonal pyramid]", "Ge": "4 O (3 at 1.75 and 1 at 1.77 Å) [GeO₄ tetrahedron]", "O1": "2 Ge at 1.77 Å (180° apart)", "O2": "1 Ge at 1.75 Å, 1 Sn at 2.10 Å (Ge–O–Sn 116°) and 2 Na at 2.44 and 2.53 Å"}, "shortest_distances_of_other_pairs_Å": {"Na–Sn": 3.22, "Sn–Ge": 3.27, "Na–Na": 3.32, "Na–Ge": 3.49, "Ge–Ge": 3.55, "Sn–Sn": 3.73}, "lowest_mixture_of_other_formulas": [{"formula": "SnO2", "space_group": "P4_2/mnm", "share_of_atoms": 0.462, "formation_energy_eV_per_atom": -1.869, "structure_is_from": "the Materials Project"}, {"formula": "Na2GeO3", "space_group": "Cmc2_1", "share_of_atoms": 0.462, "formation_energy_eV_per_atom": -1.948, "structure_is_from": "the Materials Project"}, {"formula": "Ge", "share_of_atoms": 0.077}], "energy_above_that_mixture_meV_per_atom": -11}, "structure": {"cell": {"a": 5.495, "c": 7.433}, "sites": [["Na", "2d", "1/3", "2/3", 0.4351], ["Sn", "2d", "1/3", "2/3", 0.8682], ["Ge", "2c", 0, 0, 0.2386], ["O", "1a", 0, 0, 0], ["O", "6g", 0.0771, 0.3358, 0.693]], "relaxed_in": "r²SCAN", "before_relaxation": {"source": "a calculated one, made by putting other elements into a structure from the Materials Project or the Crystallography Open Database and relaxing it with the learned potential PET-OMat", "space_group": "P-3", "cell": {"a": 5.551, "c": 7.636}, "sites": [["Na", "2d", "1/3", "2/3", 0.4352], ["Sn", "2d", "1/3", "2/3", 0.867], ["Ge", "2c", 0, 0, 0.2359], ["O", "1a", 0, 0, 0], ["O", "6g", 0.0686, 0.3337, 0.695]]}}, "notes_on_the_results": {"notes": ["Through its 6 O, Na shares a face with 1 Sn, edges with 3 Na, and corners with 3 Sn and 6 Ge. Through its 3 O, Sn shares a face with 1 Na, and corners with 3 Na and 3 Ge. Through its 4 O, Ge shares corners with 6 Na, 3 Sn and 1 Ge (Ge–O–Ge 180°).", "The relaxed crystal is itself among the listed phases, one built by analogy with a form of K₂Sn₂Ge₂O₇.", "No moments survive from a start with parallel spins.", "The band gap is indirect, from Γ to a point near k = (0.67, −0.33, 0.1). The least direct gap lies at a point near k = (0.62, −0.31, 0.12). Here k is in the reciprocal axes of the conventional cell."]}, "run_times": {"relaxation_and_ground_state": ["The learned potential PET-MAD, first guess at the structure, which DFT may not use (13 atoms): 13 s on 4 vCPUs (AMD EPYC).", "r²SCAN single point, 3 runs (13 atoms): from 10 s (36 k-points) to 21 s (192 k-points) on 4 vCPUs (Intel Xeon), summing to 47 s.", "r²SCAN relaxation (13 atoms, 48 k-points, 6 steps): 16 s on 4 vCPUs (Intel Xeon).", "r²SCAN single point with band energies, 6 runs (13 atoms, 48 k-points): from 12 s (bands at 19 k-points) to 29 s (bands at 66 k-points) on 4 vCPUs (Intel Xeon), summing to 99 s.", "r²SCAN+SOC single point with band energies (13 atoms, 36 k-points, bands at 12 k-points): 8 s on 16 vCPUs (Intel Xeon).", "Together these used 14 vCPU-minutes."]}}